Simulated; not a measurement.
{"formula": "BaSb2O6", "space_group": "P-31m", "property": "point defect", "of": {"defect": "interstitial O"}, "method": {"name": "HSE06 supercell at one k-point, with the atoms held where r²SCAN left them after a search in PBEsol, and corrected for its size", "program": "VASP 6.6.1, with our DFT code for the band gap and the permittivities, and pydefect 0.10.1 for the correction", "known_error": "This sort of defect wasn't checked systematically, but donors' levels deeper than 0.1 eV were 0.3 eV from measured ones on average, and anion vacancies' 0.5 eV."}, "notes": ["Charges from +4 to −2 were calculated, in a supercell of 72 atoms whose images lie 10.6 Å apart. There, at one mean-value k-point, away from Γ, VASP relaxed 23 defect structures with PBEsol, and then, with r²SCAN, the best at each charge that the defect held. A relaxation stops, often at its first step in the second functional, once it is predicted to gain under 4 meV more in the first or 8 meV in the second, and that gain is counted. One that runs out of steps may have up to 50 meV left. The size correction (after Kumagai and Oba) uses a static permittivity of 7.7 to 10.1 by axis.", "VASP then ran HSE06 on seven of the defect's structures and on the perfect cell, with the atoms held. Those are the states that were stable in r²SCAN or might become so, and the hybrid hasn't tested any other charge. The valence-band top is the perfect cell's highest level, moved by r²SCAN's step from its k-point to the true top, and the gap of 4.8 eV is HSE06's by our DFT code. These values leave out spin–orbit coupling, which hardly changes the ground state's gap.", "Each charge's spin was chosen at a k-point that splits degenerate levels, and in PBEsol unless another came close there, so a higher one may be the true one. Only its likeliest places were calculated, so a lower one may have been missed. Only the nearest neighbours are listed, so longer bonds may be left out.", "The remaining notes are on the crystal's structure and ground state.", "The gap in r²SCAN is typically 20 to 30% too narrow, by our tests."], "caution": "Some of these results are doubtful; see the notes after them.", "structure": {"cell": {"a": 5.323, "c": 5.808}, "sites": [["Ba", "1a", 0, 0, 0], ["Sb", "2d", "1/3", "2/3", 0.5], ["O", "6k", 0.3851, 0, 0.6928]], "relaxed_in": "r²SCAN", "starting_structure": "a measured one from the Crystallography Open Database"}, "values": {"host_band_gap_eV": 4.83, "stable_charges": null, "transition_levels": [{"charges": "+3/+1", "above_valence_band_eV": null, "below_conduction_band_eV": null}, {"charges": "+1/0", "above_valence_band_eV": 1.7, "below_conduction_band_eV": 3.13}, {"charges": "0/-2", "above_valence_band_eV": 3.88, "below_conduction_band_eV": 0.95}]}, "ground_state": {"method": "r²SCAN", "program": "our DFT code", "energy_above_hull_meV_per_atom": 0, "magnetic_order": "none"}, "notes_on_the_results": {"notes": ["The study in r²SCAN has these doubts. The closed shell at a charge of +2 came out unstable beside a stable open one, from whose structure it wasn't started. So a lower form or spin of it may have been missed, and its energy and levels aren't settled. The hybrid ran only on its structures, so a level beside a charge of +2 isn't settled here either.", "As the Fermi level rises through the gap, the defect's charge seems to go from +3 to +1, then 0, then −2. (+3/+1) isn't settled, and came out 0.68 eV above the valence-band top and 4.15 eV below the conduction-band bottom. It takes more than one electron at once (negative U), and there the charge +2 lies 0.61 eV higher. (+1/0) lies 1.70 eV above the valence-band top and 3.13 eV below the conduction-band bottom. (0/−2) lies 3.88 eV above the valence-band top and 0.95 eV below the conduction-band bottom. It takes more than one electron at once (negative U), and there the charge −1 lies 0.35 eV higher.", "Counting from the valence-band top, the study from r²SCAN's energies, in the same gap, has (+3/+1) at 0.61 eV; (+1/0) at 1.69 eV; (0/−2) at 3.67 eV. Not all of that study's levels are settled.", "At a charge of −2, it has 2 Sb at 2.07 Å, 3 O at 2.37 to 2.51 Å and 2 Ba at 2.79 to 2.86 Å, and one O atom has moved 0.9 Å away from it. At a charge of 0, it has 1 O at 1.47 Å, and one O atom has moved 0.9 Å away from it. At a charge of +1, with one unpaired electron and 94% of the atoms' spin on two O, it has 1 O at 1.35 Å, and one O atom has moved 0.9 Å off its site. At a charge of +3, with one unpaired electron and 91% of the atoms' spin on two O, it has 2 O at 1.29 to 1.44 Å, and one O atom has moved 1.4 Å towards it.", "At a charge of +1, HSE06 leaves a force of 2.0 eV/Å, net of any in the perfect cell, on an atom, so that state might gain up to some tenths of an eV by relaxing.", "HSE06 often makes so wide a gap too narrow, by a few tenths of an eV or, in the widest, by over 2 eV, so levels may lie further from one edge or both than is given, and one just inside the true gap may be missed.", "The remaining notes are on the crystal's structure and ground state.", "Learned potentials relaxed some other structures of this formula and put them higher, and DFT didn't calculate them, so one may still be lower."]}, "run_times": {"this_property": ["Our DFT code, r²SCAN single point (9 atoms, 81 k-points): 6 s on 4 vCPUs (AMD EPYC).", "Our DFT code, HSE06 single point with band energies (9 atoms, 4×4×4 k-mesh, bands at 2 k-points): 26 s on 16 vCPUs (AMD EPYC).", "Our DFT code, r²SCAN single point with band energies (9 atoms, 180 k-points, bands at 4 k-points): 10 s on 4 vCPUs (AMD EPYC).", "Our DFT code, r²SCAN DFPT Γ-point phonons, permittivity and Born charges with their ground state (9 atoms, 81 k-points, further k-points of its own for the field's response): 18 s on 16 vCPUs (AMD EPYC).", "pydefect, finite-size charge corrections, 30 runs: 2 to 4 s each on 4 vCPUs (AMD EPYC), summing to 85 s.", "Its runs, timed or not, include those on the perfect crystal, and the semilocal search for the defect's structures."]}}